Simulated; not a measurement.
{"formula": "SnGeTe2", "space_group": "R3m", "property": "band gap under pressure", "method": {"name": "r²SCAN+rVV10, from cells of slightly less and more volume with the shape and atoms relaxed, at 0 K", "program": "dft", "known_error": "In our tests of r²SCAN on nine mostly stiff crystals without moments, the gap's dE/d ln V was on average 1.0 eV from the measured one and its dE/dP 7 meV per GPa, though a soft crystal's error per GPa can be many times that."}, "notes": ["Its molecules, chains or layers are only weakly bound to one another, so the modulus, and any slope per GPa, is rough.", "The remaining notes are on the crystal's structure and ground state.", "With spin–orbit coupling a gap in r²SCAN+rVV10 is usually too narrow, so it needn't be nearer the real one than the gap without."], "caution": "Some of these results are doubtful; see the notes after them.", "values": {"gap_slope_with_pressure_meV_per_GPa": -107, "gap_slope_with_log_volume_eV": 2.63, "least_direct_gap_slope_with_log_volume_eV": 1.47, "hydrostatic_bulk_modulus_GPa": 24.7}, "structure": {"cell": {"a": 4.184, "c": 24.708}, "sites": [["Sn", "3a", 0, 0, 0], ["Ge", "3a", 0, 0, 0.1752], ["Te", "3a", 0, 0, 0.5974], ["Te", "3a", 0, 0, 0.7841]], "relaxed_in": "r²SCAN+rVV10", "starting_structure": "a calculated one from the Alexandria database"}, "ground_state": {"method": "r²SCAN+rVV10", "program": "dft", "energy_above_hull_meV_per_atom": 63, "band_gap_eV": 0.13, "band_gap_with_spin_orbit_eV": 0.0, "magnetic_order": "none"}, "notes_on_the_results": {"notes": ["With 1% less and more volume (steps of 0.01 in ln V), and the shape and atoms relaxed, the pressure changes by +0.26 and −0.24 GPa, which is a bulk modulus of 24.7 GPa. Each 1% of volume changes a by 0.16% and c by 0.67%.", "The r²SCAN+rVV10 gap changes by −26 meV when squeezed and by +27 meV when stretched, so dE/d ln V is 2.63 eV and dE/dP is −106.6 meV per GPa.", "The least direct gap changes by −15 meV when squeezed and by +15 meV when stretched, so its dE/d ln V is 1.47 eV and its dE/dP is −59.4 meV per GPa.", "Spin–orbit coupling closes the gap in r²SCAN+rVV10, so these values, which leave it out, may be far off.", "The remaining notes are on the crystal's structure and ground state.", "Another structure of this formula, one from Alexandria in space group R-3m, lies 27 meV per atom below the crystal.", "In r²SCAN+rVV10, a gap as narrow as this crystal's is often half the real one, or less."]}, "run_times": {"this_property": ["r²SCAN+rVV10 relaxation in a fixed cell, 7 runs (4 atoms, 392 k-points): from 8 s (1 step) to 23 s (5 steps) on 4 vCPUs (AMD EPYC), summing to 96 s.", "r²SCAN+rVV10 single point with band energies, 3 runs (4 atoms, 242 k-points, bands at 154 k-points): 14 to 16 s each on 4 vCPUs (AMD EPYC), summing to 44 s.", "Together these used 9.3 vCPU-minutes."]}}